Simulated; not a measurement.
{"formula": "La2O2Se", "space_group": "I4/mmm", "property": "electronic permittivity and Born charges", "method": {"name": "HSE06 perturbation theory, with the ions held, on the structure from r²SCAN", "program": "dft", "known_error": "In our tests of HSE06 on 19 crystals without moments, the electronic permittivity was typically 2% from the measured one, and at worst 35% too low."}, "notes": ["The indices and the reflectance, at normal incidence, hold well below the gap and above the vibrations, and the polarisability is by Clausius and Mossotti's relation. A single permittivity is a mean over directions, and the single index and the reflectance follow from the mean electronic permittivity. The principal indices are listed lowest first, and the birefringence is their spread.", "Tensors have x along a and y in the plane of a and b, and a Born tensor is that of the atom at its site's listed position, with a row for each direction of the field.", "The structure's stability wasn't tested in HSE06.", "The remaining notes are on the crystal's structure and ground state.", "The gap in r²SCAN is typically 20 to 30% too narrow, by our tests."], "caution": "Some of these results are doubtful; see the notes after them.", "structure": {"cell": {"a": 4.024, "c": 12.777}, "sites": [["La", "4e", 0, 0, 0.3473], ["O", "4d", 0, 0.5, 0.25], ["Se", "2a", 0, 0, 0]], "relaxed_in": "r²SCAN", "starting_structure": "a calculated one from the Alexandria database"}, "values": {"electronic_permittivity": 5.3, "refractive_index": 2.3, "principal_refractive_indices": [2.21, 2.347, 2.347], "birefringence": 0.137, "reflectance_below_the_gap": 0.155, "electronic_polarisability_Å3_per_formula_unit": 14.5, "electronic_permittivity_tensor": [[5.51, 0, 0], [0, 5.51, 0], [0, 0, 4.88]], "born_charges_e": [{"site": "La", "mean": 4.25, "tensor": [[4.41, 0, 0], [0, 4.41, 0], [0, 0, 3.92]]}, {"site": "O", "mean": -2.96, "tensor": [[-3.02, 0, 0], [0, -3.02, 0], [0, 0, -2.85]]}, {"site": "Se", "mean": -2.57, "tensor": [[-2.79, 0, 0], [0, -2.79, 0], [0, 0, -2.13]]}]}, "ground_state": {"method": "r²SCAN", "program": "dft", "energy_above_hull_meV_per_atom": 0, "magnetic_order": "none"}, "notes_on_the_results": {"notes": ["Those differ slightly, which adds to the error of any difference between the runs, and can by itself fail a check.", "The field's first k-mesh was too coarse, so HSE06's response is from a finer one."]}, "run_times": {"this_property": ["HSE06 single point (5 atoms, 32 k-points): 6 s on 16 vCPUs (AMD EPYC).", "HSE06 DFPT permittivity and Born charges with their ground state (5 atoms, 32 k-points): 89 s on 16 vCPUs (AMD EPYC).", "HSE06 DFPT permittivity and Born charges with their ground state (5 atoms, 147 k-points, further k-points of its own for the field's response): 36 s on 16 vCPUs (AMD EPYC).", "Together these used 35 vCPU-minutes."]}}